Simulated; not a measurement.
{"pair": "Se–Kr", "atomic_numbers": [34, 36], "series": ["Short-range repulsion between Se and another atom", "Short-range repulsion between Kr and another atom"], "about": "The energy of two neutral atoms as they're pushed together, over that of the separate atoms in the same method. It sets how an ion scatters and slows in plasma etching, sputtering and implantation. Each value is that of the lowest electronic state found with the nuclei at rest. A real collision can be too fast to stay in that state, and can eject electrons, and in a solid the neighbours change the last few eV.", "method": "All-electron calculations in PySCF, spin-unrestricted, with scalar relativity (spin-free X2C), Gaussian nuclei, density fitting and no spin–orbit coupling. The basis is Dyall's uncontracted all-electron triple-zeta one, to which we added even-tempered diffuse functions, and d and f functions in its gaps. It has no counterpoise correction. Of the functionals, r²SCAN is the main one, and only ωB97M-V has a term for dispersion.", "search": "At each distance r²SCAN searched the spins and the numbers of filled σ, π, δ and φ orbitals, in the like double-zeta basis, with real orbitals and the symmetry C2v. It moved one electron at a time, tried the neighbouring distances' configurations and orbitals, and tried opposite spins on the two atoms. The other methods ranked up to twelve of its configurations within 2 eV of its lowest, in that basis. Its own lowest few and each of theirs were then run in the triple-zeta basis, where each method gives its lowest. They all start from r²SCAN's orbitals, so they can miss a state that it puts higher or lacks, as where Hartree–Fock would part the two spins further, or slide into another of the same symmetry. No solution's stability was tested, so one may be a saddle point, and too high. For each free atom, up to eight within 2 eV were run in every method. A d-block atom was also run from every high-spin filling of its s and d orbitals, and of their hybrids. Under about 100 eV, Hartree–Fock then made a like search of its own for the pair, and gives the lower of its two results. MP2 and CCSD(T) weren't run on that search's states.", "correlated_methods": "CCSD(T) is unrestricted MP2 in the triple-zeta basis, plus the difference between CCSD(T) and MP2 in the double-zeta one, without its highest empty orbitals. For the pair it's the lowest over the configurations that are lowest in r²SCAN, ωB97M-V or MP2. A run with an amplitude over 0.6 has broken down, and isn't counted, for the pair or for an atom. CCSD(T) also needs the same Hartree–Fock determinant in both bases. So under 100 eV it isn't given where a jump in the difference between their MP2 correlation energies suggests otherwise, as at about 0.2% of points. MP2 and CCSD(T) correlate the outer 34 of the 70 electrons, and are given only at distances where a gap still lies between those and the rest. In MP2 tests of four heavy pairs that freeze shallow shells, that raised the repulsion by up to 4% at 20 to 110 eV, and by up to 16% at a few eV.", "formulas": "ZBL, Kr–C and Molière aren't calculations of this pair. They're the general screened Coulomb formulas that simulators of sputtering and implantation use, with the last two on Firsov's screening length, as in SDTrimSP's manual (Mutzke et al., report IPP 2019-02).", "numerical_checks": "A sample of 89 pairs was searched again, about twice as widely. Atoms with open d shells are the hardest to search, and there is one such atom in 39 of those pairs, and two in 14. Of the sample's 1845 distances, the second search was over 0.05 eV lower at 5 (at worst by 0.08 eV, for Mg–La at 2.2 Å, or 4% of its energy of 2.11 eV), and the first at 4 (at worst by 0.12 eV, for Br–Zr at 2 Å, or 7.1% of its energy of -1.67 eV). At 24 test geometries of 12 pairs, a much finer grid, exact integrals on the same density, and dropping fewer nearly dependent functions each moved r²SCAN's repulsion by at most 0.004 eV, and at most 0.7%.", "lab_check": "This sort of pair hasn't been checked against measurements, which we have only for pairs of noble gases. Pairs of noble gases missed our check against 26 curves of 14 pairs, which were fitted to the scattering of fast beams between 1954 and 1974, and mostly come from one review (Leonas, Sov. Phys. Usp. 15, 266 (1973)). At the middles of those curves, from 0.4 to 78 eV, r²SCAN's closest approach is off by a mean 5.4% (the mark was 5%, the signed mean is +3.7% and the worst 13%), CCSD(T)'s by 5.4% and the ZBL formula's by 9.7%. In its changes between pairs, of a mean 0.61 Å, r²SCAN is off by 21% (the mark was a third), with the right sign in 219 of the 222 over 0.1 Å.", "free_atoms_in_r²SCAN": {"Se": {"spin": 2, "highest_filled_level_eV": -5.98}, "Kr": {"spin": 0, "highest_filled_level_eV": -9.65}}, "energies_eV": [{"distance_Å": 0.3, "r²SCAN": 7898.3, "LDA": 7879.1, "PBE0": 7893.4, "ωB97M-V": 7898.9, "Hartree–Fock": 7905.3, "ZBL": 7985.5, "Kr–C": 7836.0, "Molière": 8182.1}, {"distance_Å": 0.35, "r²SCAN": 5320.2, "LDA": 5304.6, "PBE0": 5317.4, "ωB97M-V": 5322.0, "Hartree–Fock": 5329.7, "ZBL": 5383.9, "Kr–C": 5299.0, "Molière": 5768.7}, {"distance_Å": 0.4, "r²SCAN": 3713.9, "LDA": 3699.5, "PBE0": 3712.1, "ωB97M-V": 3716.0, "Hartree–Fock": 3726.2, "ZBL": 3754.9, "Kr–C": 3697.3, "Molière": 4197.8}, {"distance_Å": 0.45, "r²SCAN": 2647.2, "LDA": 2635.3, "PBE0": 2644.9, "ωB97M-V": 2648.5, "Hartree–Fock": 2654.7, "ZBL": 2690.8, "Kr–C": 2645.5, "Molière": 3124.9}, {"distance_Å": 0.5, "r²SCAN": 1950.4, "LDA": 1940.5, "PBE0": 1948.5, "ωB97M-V": 1951.6, "Hartree–Fock": 1956.8, "ZBL": 1971.6, "Kr–C": 1932.8, "Molière": 2365.4}, {"distance_Å": 0.6, "r²SCAN": 1099.6, "LDA": 1092.6, "PBE0": 1098.9, "ωB97M-V": 1101.2, "Hartree–Fock": 1105.0, "MP2": 1100.9, "CCSD(T)": 1101.8, "ZBL": 1115.0, "Kr–C": 1085.0, "Molière": 1404.2}, {"distance_Å": 0.7, "r²SCAN": 617.4, "LDA": 612.2, "PBE0": 617.0, "ωB97M-V": 618.4, "Hartree–Fock": 621.6, "MP2": 616.7, "CCSD(T)": 617.5, "ZBL": 664.4, "Kr–C": 641.7, "Molière": 861.0}, {"distance_Å": 0.8, "r²SCAN": 371.6, "LDA": 367.5, "PBE0": 371.6, "ωB97M-V": 372.6, "Hartree–Fock": 375.5, "MP2": 370.9, "CCSD(T)": 371.7, "ZBL": 411.6, "Kr–C": 394.6, "Molière": 539.8}, {"distance_Å": 0.9, "r²SCAN": 237.4, "LDA": 233.9, "PBE0": 237.4, "ωB97M-V": 238.3, "Hartree–Fock": 241.3, "MP2": 236.8, "CCSD(T)": 237.7, "ZBL": 262.8, "Kr–C": 249.9, "Molière": 344.0}, {"distance_Å": 1.0, "r²SCAN": 157.1, "LDA": 154.1, "PBE0": 157.2, "ωB97M-V": 157.9, "Hartree–Fock": 161.0, "MP2": 156.7, "CCSD(T)": 157.6, "ZBL": 172.0, "Kr–C": 161.8, "Molière": 222.0}, {"distance_Å": 1.1, "r²SCAN": 105.5, "LDA": 102.8, "PBE0": 105.5, "ωB97M-V": 106.1, "Hartree–Fock": 109.2, "MP2": 105.1, "CCSD(T)": 105.9, "ZBL": 115.0, "Kr–C": 106.5, "Molière": 144.7}, {"distance_Å": 1.2, "r²SCAN": 70.9, "LDA": 68.5, "PBE0": 70.86, "ωB97M-V": 71.39, "Hartree–Fock": 74.25, "MP2": 70.53, "CCSD(T)": 71.32, "ZBL": 78.38, "Kr–C": 71.02, "Molière": 95.13}, {"distance_Å": 1.3, "r²SCAN": 47.45, "LDA": 45.36, "PBE0": 47.4, "ωB97M-V": 47.85, "Hartree–Fock": 50.42, "MP2": 47.16, "CCSD(T)": 47.83, "ZBL": 54.33, "Kr–C": 47.85, "Molière": 62.98}, {"distance_Å": 1.4, "r²SCAN": 31.61, "LDA": 29.8, "PBE0": 31.55, "ωB97M-V": 31.93, "Hartree–Fock": 34.22, "MP2": 31.39, "CCSD(T)": 31.97, "ZBL": 38.25, "Kr–C": 32.5, "Molière": 41.94}, {"distance_Å": 1.5, "r²SCAN": 20.98, "LDA": 19.38, "PBE0": 20.91, "ωB97M-V": 21.23, "Hartree–Fock": 23.3, "MP2": 20.82, "CCSD(T)": 21.31, "ZBL": 27.32, "Kr–C": 22.22, "Molière": 28.07}, {"distance_Å": 1.6, "r²SCAN": 13.88, "LDA": 12.46, "PBE0": 13.81, "ωB97M-V": 14.07, "Hartree–Fock": 15.97, "MP2": 13.78, "CCSD(T)": 14.19, "ZBL": 19.77, "Kr–C": 15.28, "Molière": 18.87}, {"distance_Å": 1.8, "r²SCAN": 6.093, "LDA": 4.91, "PBE0": 6.022, "ωB97M-V": 6.196, "Hartree–Fock": 7.856, "MP2": 6.073, "CCSD(T)": 6.348, "ZBL": 10.72, "Kr–C": 7.316, "Molière": 8.628}, {"distance_Å": 2.0, "r²SCAN": 2.806, "LDA": 1.77, "PBE0": 2.736, "ωB97M-V": 2.834, "Hartree–Fock": 4.339, "MP2": 2.842, "CCSD(T)": 3.005, "ZBL": 6.049, "Kr–C": 3.552, "Molière": 3.993}, {"distance_Å": 2.2, "r²SCAN": 1.537, "LDA": 0.609, "PBE0": 1.47, "ωB97M-V": 1.498, "Hartree–Fock": 2.87, "MP2": 1.605, "CCSD(T)": 1.666, "ZBL": 3.521, "Kr–C": 1.743, "Molière": 1.867}, {"distance_Å": 2.4, "r²SCAN": 1.158, "LDA": 0.322, "PBE0": 1.089, "ωB97M-V": 1.052, "Hartree–Fock": 2.171, "MP2": 1.229, "CCSD(T)": 1.199, "ZBL": 2.1, "Kr–C": 0.863, "Molière": 0.88}, {"distance_Å": 2.6, "r²SCAN": 0.67, "LDA": 0.263, "PBE0": 0.686, "ωB97M-V": 0.75, "Hartree–Fock": 1.237, "MP2": 0.777, "CCSD(T)": 0.832, "ZBL": 1.277, "Kr–C": 0.43, "Molière": 0.418}, {"distance_Å": 2.8, "r²SCAN": 0.312, "LDA": 0.008, "PBE0": 0.331, "ωB97M-V": 0.353, "Hartree–Fock": 0.701, "MP2": 0.381, "CCSD(T)": 0.418, "ZBL": 0.787, "Kr–C": 0.216, "Molière": 0.2}, {"distance_Å": 3.0, "r²SCAN": 0.131, "LDA": -0.088, "PBE0": 0.153, "ωB97M-V": 0.149, "Hartree–Fock": 0.394, "MP2": 0.173, "CCSD(T)": 0.198, "ZBL": 0.491, "Kr–C": 0.109, "Molière": 0.096}, {"distance_Å": 3.25, "r²SCAN": 0.031, "LDA": -0.11, "PBE0": 0.052, "ωB97M-V": 0.033, "Hartree–Fock": 0.189, "MP2": 0.051, "CCSD(T)": 0.066, "ZBL": 0.275, "Kr–C": 0.046, "Molière": 0.039}, {"distance_Å": 3.5, "r²SCAN": -0.005, "LDA": -0.093, "PBE0": 0.012, "ωB97M-V": -0.009, "Hartree–Fock": 0.089, "MP2": 0.002, "CCSD(T)": 0.011, "ZBL": 0.156, "Kr–C": 0.02, "Molière": 0.016}], "closest_approach": {"about": "The turning point of a head-on collision with that energy in the centre-of-mass frame, by interpolating each method's energies.", "values": [{"energy_eV": 1, "distance_Å": {"r²SCAN": 2.465, "LDA": 2.102, "PBE0": 2.444, "ωB97M-V": 2.431, "Hartree–Fock": 2.675, "MP2": 2.502, "CCSD(T)": 2.509, "ZBL": 2.7, "Kr–C": 2.358, "Molière": 2.366}, "formulas'_errors_in_%_of_r²SCAN's_distance": {"ZBL": 9.5, "Kr–C": -4.4, "Molière": -4.0}, "of_the_methods_but_Hartree–Fock": {"spread_in_%_of_r²SCAN's_distance": 16.5, "against_ZBL": "all stop the atoms closer together"}}, {"energy_eV": 3, "distance_Å": {"r²SCAN": 1.981, "LDA": 1.898, "PBE0": 1.974, "ωB97M-V": 1.984, "Hartree–Fock": 2.174, "MP2": 1.984, "CCSD(T)": 2.0, "ZBL": 2.261, "Kr–C": 2.047, "Molière": 2.075}, "formulas'_errors_in_%_of_r²SCAN's_distance": {"ZBL": 14.2, "Kr–C": 3.4, "Molière": 4.8}, "of_the_methods_but_Hartree–Fock": {"spread_in_%_of_r²SCAN's_distance": 5.2, "against_ZBL": "all stop the atoms closer together"}}, {"energy_eV": 10, "distance_Å": {"r²SCAN": 1.679, "LDA": 1.648, "PBE0": 1.677, "ωB97M-V": 1.682, "Hartree–Fock": 1.729, "MP2": 1.677, "CCSD(T)": 1.686, "ZBL": 1.824, "Kr–C": 1.715, "Molière": 1.762}, "formulas'_errors_in_%_of_r²SCAN's_distance": {"ZBL": 8.6, "Kr–C": 2.1, "Molière": 5.0}, "of_the_methods_but_Hartree–Fock": {"spread_in_%_of_r²SCAN's_distance": 2.2, "against_ZBL": "all stop the atoms closer together"}}, {"energy_eV": 30, "distance_Å": {"r²SCAN": 1.413, "LDA": 1.398, "PBE0": 1.412, "ωB97M-V": 1.415, "Hartree–Fock": 1.434, "MP2": 1.411, "CCSD(T)": 1.416, "ZBL": 1.472, "Kr–C": 1.421, "Molière": 1.483}, "formulas'_errors_in_%_of_r²SCAN's_distance": {"ZBL": 4.2, "Kr–C": 0.6, "Molière": 5.0}, "of_the_methods_but_Hartree–Fock": {"spread_in_%_of_r²SCAN's_distance": 1.2, "against_ZBL": "all stop the atoms closer together"}}, {"energy_eV": 100, "distance_Å": {"r²SCAN": 1.113, "LDA": 1.107, "PBE0": 1.113, "ωB97M-V": 1.115, "Hartree–Fock": 1.123, "MP2": 1.112, "CCSD(T)": 1.115, "ZBL": 1.136, "Kr–C": 1.115, "Molière": 1.188}, "formulas'_errors_in_%_of_r²SCAN's_distance": {"ZBL": 2.0, "Kr–C": 0.2, "Molière": 6.7}, "of_the_methods_but_Hartree–Fock": {"spread_in_%_of_r²SCAN's_distance": 0.7, "against_ZBL": "all stop the atoms closer together"}}, {"energy_eV": 300, "distance_Å": {"r²SCAN": 0.846, "LDA": 0.844, "PBE0": 0.846, "ωB97M-V": 0.847, "Hartree–Fock": 0.849, "MP2": 0.846, "CCSD(T)": 0.847, "ZBL": 0.87, "Kr–C": 0.859, "Molière": 0.931}, "formulas'_errors_in_%_of_r²SCAN's_distance": {"ZBL": 2.8, "Kr–C": 1.5, "Molière": 10.0}, "of_the_methods_but_Hartree–Fock": {"spread_in_%_of_r²SCAN's_distance": 0.4, "against_ZBL": "all stop the atoms closer together"}}, {"energy_eV": 1000, "distance_Å": {"r²SCAN": 0.616, "LDA": 0.615, "PBE0": 0.616, "ωB97M-V": 0.617, "Hartree–Fock": 0.617, "MP2": 0.616, "CCSD(T)": 0.616, "ZBL": 0.62, "Kr–C": 0.615, "Molière": 0.669}, "formulas'_errors_in_%_of_r²SCAN's_distance": {"ZBL": 0.6, "Kr–C": -0.2, "Molière": 8.5}, "of_the_methods_but_Hartree–Fock": {"spread_in_%_of_r²SCAN's_distance": 0.2, "against_ZBL": "all stop the atoms closer together"}}, {"energy_eV": 3000, "distance_Å": {"r²SCAN": 0.431, "LDA": 0.4304, "PBE0": 0.4309, "ωB97M-V": 0.4311, "Hartree–Fock": 0.4315, "ZBL": 0.4333, "Kr–C": 0.4308, "Molière": 0.4572}, "formulas'_errors_in_%_of_r²SCAN's_distance": {"ZBL": 0.5, "Kr–C": 0.0, "Molière": 6.1}, "of_the_methods_but_Hartree–Fock": {"spread_in_%_of_r²SCAN's_distance": 0.2, "against_ZBL": "all stop the atoms closer together"}}]}, "momentum_transfer_cross_section": {"about": "The classical scattering integral of 1 − cos θ over the impact area, at that energy in the centre-of-mass frame, by our own quadrature. A calculated curve counts only where it's positive, so the pair's attraction is left out. The nuclear stopping is the energy that the moving atom loses to one at rest, integrated over the impact area, and so is that area times half its loss in a head-on collision. It's for the elements' mean masses, and leaves out electronic stopping.", "values": [{"energy_eV": 100, "area_Å²": {"r²SCAN": 4.53, "LDA": 4.49, "PBE0": 4.53, "ωB97M-V": 4.55, "Hartree–Fock": 4.61, "MP2": 4.52, "CCSD(T)": 4.54, "ZBL": 4.74, "Kr–C": 4.54, "Molière": 5.08}, "formulas'_errors_in_%_of_r²SCAN's_area": {"ZBL": 4.6, "Kr–C": 0.2, "Molière": 12.0}, "nuclear_stopping": {"Se on Kr": {"energy_in_the_laboratory_eV": 194, "eV_Å²": {"r²SCAN": 440.0, "ZBL": 460.0}}, "Kr on Se": {"energy_in_the_laboratory_eV": 206, "eV_Å²": {"r²SCAN": 467.0, "ZBL": 488.0}}}}, {"energy_eV": 300, "area_Å²": {"r²SCAN": 2.74, "LDA": 2.72, "PBE0": 2.74, "ωB97M-V": 2.74, "Hartree–Fock": 2.76, "MP2": 2.73, "CCSD(T)": 2.74, "ZBL": 2.85, "Kr–C": 2.78, "Molière": 3.23}, "formulas'_errors_in_%_of_r²SCAN's_area": {"ZBL": 4.3, "Kr–C": 1.6, "Molière": 17.9}, "nuclear_stopping": {"Se on Kr": {"energy_in_the_laboratory_eV": 583, "eV_Å²": {"r²SCAN": 797.0, "ZBL": 830.0}}, "Kr on Se": {"energy_in_the_laboratory_eV": 618, "eV_Å²": {"r²SCAN": 845.0, "ZBL": 881.0}}}}, {"energy_eV": 1000, "area_Å²": {"r²SCAN": 1.45, "LDA": 1.45, "PBE0": 1.45, "ωB97M-V": 1.46, "Hartree–Fock": 1.46, "MP2": 1.45, "CCSD(T)": 1.45, "ZBL": 1.51, "Kr–C": 1.48, "Molière": 1.76}, "formulas'_errors_in_%_of_r²SCAN's_area": {"ZBL": 3.8, "Kr–C": 1.9, "Molière": 20.9}, "nuclear_stopping": {"Se on Kr": {"energy_in_the_laboratory_eV": 1942, "eV_Å²": {"r²SCAN": 1410.0, "ZBL": 1460.0}}, "Kr on Se": {"energy_in_the_laboratory_eV": 2061, "eV_Å²": {"r²SCAN": 1500.0, "ZBL": 1550.0}}}}, {"energy_eV": 3000, "area_Å²": {"r²SCAN": 0.763, "LDA": 0.76, "PBE0": 0.762, "ωB97M-V": 0.763, "Hartree–Fock": 0.764, "ZBL": 0.77, "Kr–C": 0.76, "Molière": 0.882}, "formulas'_errors_in_%_of_r²SCAN's_area": {"ZBL": 0.9, "Kr–C": -0.4, "Molière": 15.6}, "nuclear_stopping": {"Se on Kr": {"energy_in_the_laboratory_eV": 5827, "eV_Å²": {"r²SCAN": 2220.0, "ZBL": 2240.0}}, "Kr on Se": {"energy_in_the_laboratory_eV": 6183, "eV_Å²": {"r²SCAN": 2360.0, "ZBL": 2380.0}}}}]}, "electronic_states": {"about": "In r²SCAN. The screening is the energy as a share of the bare nuclei's repulsion. The spin is the excess of electrons with one spin over those with the other, or 2S. Where S² is well over S(S + 1), the determinant mixes several spin states, and its spin needn't be the true ground state's. Other methods' spins are given where their lowest configuration's differs. A dipole is positive if the second atom's end is. The next configuration's energy is over the lowest's, and is given only where one that was run lies within 1 eV. It has to differ in its numbers of σ, π, δ or φ electrons, or of doubly filled orbitals.", "values": [{"distance_Å": 0.3, "screening": 0.134, "electrons": "28 σ, 30 π, 12 δ", "spin": 2, "S²": 2.0, "highest_filled_level_eV": -3.87, "dipole_D": 0.89, "next_configuration_eV": 0.92, "starts_tried": 10}, {"distance_Å": 0.35, "screening": 0.106, "electrons": "28 σ, 30 π, 12 δ", "spin": 2, "S²": 2.0, "highest_filled_level_eV": -4.06, "dipole_D": 0.46, "next_configuration_eV": 0.95, "starts_tried": 11}, {"distance_Å": 0.4, "screening": 0.0843, "electrons": "28 σ, 30 π, 12 δ", "spin": 2, "S²": 2.01, "highest_filled_level_eV": -2.65, "dipole_D": -3.89, "next_configuration_eV": 0.53, "starts_tried": 12}, {"distance_Å": 0.45, "screening": 0.0676, "electrons": "28 σ, 30 π, 12 δ", "spin": 2, "S²": 2.01, "highest_filled_level_eV": -3.6, "dipole_D": 0.84, "starts_tried": 17}, {"distance_Å": 0.5, "screening": 0.0553, "electrons": "28 σ, 30 π, 12 δ", "spin": 2, "S²": 2.01, "highest_filled_level_eV": -4.07, "dipole_D": 0.72, "next_configuration_eV": 0.95, "starts_tried": 25}, {"distance_Å": 0.6, "screening": 0.0374, "electrons": "30 σ, 30 π, 10 δ", "spin": 4, "S²": 6.01, "highest_filled_level_eV": -3.61, "dipole_D": 1.12, "next_configuration_eV": 0.93, "starts_tried": 19}, {"distance_Å": 0.7, "screening": 0.0245, "electrons": "30 σ, 32 π, 8 δ", "spin": 0, "S²": 0.0, "highest_filled_level_eV": -3.6, "dipole_D": 1.58, "next_configuration_eV": 0.54, "starts_tried": 17}, {"distance_Å": 0.8, "screening": 0.0169, "electrons": "30 σ, 32 π, 8 δ", "spin": 0, "S²": 0.0, "highest_filled_level_eV": -3.71, "dipole_D": 1.76, "starts_tried": 12}, {"distance_Å": 0.9, "screening": 0.0121, "electrons": "30 σ, 32 π, 8 δ", "spin": 0, "S²": 0.0, "highest_filled_level_eV": -3.84, "dipole_D": 1.92, "starts_tried": 11}, {"distance_Å": 1.0, "screening": 0.00892, "electrons": "30 σ, 32 π, 8 δ", "spin": 0, "S²": 0.0, "highest_filled_level_eV": -3.97, "dipole_D": 2.07, "starts_tried": 11}, {"distance_Å": 1.1, "screening": 0.00658, "electrons": "30 σ, 32 π, 8 δ", "spin": 0, "S²": 0.0, "highest_filled_level_eV": -4.09, "dipole_D": 2.23, "starts_tried": 6}, {"distance_Å": 1.2, "screening": 0.00483, "electrons": "30 σ, 32 π, 8 δ", "spin": 0, "S²": 0.0, "highest_filled_level_eV": -4.24, "dipole_D": 2.41, "starts_tried": 5}, {"distance_Å": 1.3, "screening": 0.0035, "electrons": "30 σ, 32 π, 8 δ", "spin": 0, "S²": 0.0, "highest_filled_level_eV": -4.39, "dipole_D": 2.6, "starts_tried": 5}, {"distance_Å": 1.4, "screening": 0.00251, "electrons": "30 σ, 32 π, 8 δ", "spin": 0, "S²": 0.0, "highest_filled_level_eV": -4.56, "dipole_D": 2.8, "starts_tried": 5}, {"distance_Å": 1.5, "screening": 0.00179, "electrons": "30 σ, 32 π, 8 δ", "spin": 0, "S²": 0.0, "highest_filled_level_eV": -4.72, "dipole_D": 2.98, "starts_tried": 5}, {"distance_Å": 1.6, "screening": 0.00126, "electrons": "30 σ, 32 π, 8 δ", "spin": 0, "S²": 0.0, "highest_filled_level_eV": -4.87, "dipole_D": 3.14, "starts_tried": 5}, {"distance_Å": 1.8, "screening": 0.000622, "electrons": "30 σ, 32 π, 8 δ", "spin": 0, "S²": 0.0, "highest_filled_level_eV": -5.1, "dipole_D": 3.35, "starts_tried": 5}, {"distance_Å": 2.0, "screening": 0.000318, "electrons": "30 σ, 32 π, 8 δ", "spin": 0, "S²": 0.0, "highest_filled_level_eV": -5.28, "dipole_D": 3.37, "starts_tried": 7}, {"distance_Å": 2.2, "screening": 0.000192, "electrons": "30 σ, 32 π, 8 δ", "spin": 0, "S²": 0.0, "highest_filled_level_eV": -5.42, "dipole_D": 3.24, "starts_tried": 7}, {"distance_Å": 2.4, "screening": 0.000158, "electrons": "30 σ, 32 π, 8 δ", "spin": 0, "S²": 0.0, "highest_filled_level_eV": -5.56, "dipole_D": 2.98, "spin_in_other_methods": {"Hartree–Fock": 2}, "next_configuration_eV": 0.21, "starts_tried": 9}, {"distance_Å": 2.6, "screening": 9.89e-05, "electrons": "31 σ, 31 π, 8 δ", "spin": 2, "S²": 2.01, "highest_filled_level_eV": -5.6, "dipole_D": 1.47, "next_configuration_eV": 0.48, "starts_tried": 11}, {"distance_Å": 2.8, "screening": 4.95e-05, "electrons": "31 σ, 31 π, 8 δ", "spin": 2, "S²": 2.01, "highest_filled_level_eV": -5.7, "dipole_D": 1.1, "next_configuration_eV": 0.68, "starts_tried": 11}, {"distance_Å": 3.0, "screening": 2.23e-05, "electrons": "31 σ, 31 π, 8 δ", "spin": 2, "S²": 2.01, "highest_filled_level_eV": -5.79, "dipole_D": 0.78, "next_configuration_eV": 0.41, "starts_tried": 11}, {"distance_Å": 3.25, "screening": 5.74e-06, "electrons": "31 σ, 31 π, 8 δ", "spin": 2, "S²": 2.01, "highest_filled_level_eV": -5.86, "dipole_D": 0.49, "next_configuration_eV": 0.21, "starts_tried": 11}, {"distance_Å": 3.5, "screening": -9.43e-07, "electrons": "31 σ, 31 π, 8 δ", "spin": 2, "S²": 2.01, "highest_filled_level_eV": -5.91, "dipole_D": 0.3, "next_configuration_eV": 0.1, "starts_tried": 11}]}, "convergence_with_the_basis": [{"distance_Å": 0.45, "r²SCAN_eV": {"double_zeta": 2670.2, "triple_zeta": 2647.2, "quadruple_zeta": 2645.2}, "triple_over_quadruple_in_%": 0.1}, {"distance_Å": 0.8, "r²SCAN_eV": {"double_zeta": 373.6, "triple_zeta": 371.6, "quadruple_zeta": 370.8}, "triple_over_quadruple_in_%": 0.2}, {"distance_Å": 1.4, "r²SCAN_eV": {"double_zeta": 31.8, "triple_zeta": 31.61, "quadruple_zeta": 31.53}, "triple_over_quadruple_in_%": 0.3}, {"distance_Å": 2.0, "r²SCAN_eV": {"double_zeta": 2.822, "triple_zeta": 2.806, "quadruple_zeta": 2.779}, "triple_over_quadruple_in_%": 1.0}], "against_VASP": {"about": "How close VASP's PAW files can come. These are other runs than those above: r²SCAN without spin and with Fermi smearing of 0.3 eV, for the pair and its atoms, so that both codes treat spin and occupations alike. The values are free energies. VASP had its PBE-made files, a cubic box of 11 Å and the stated cutoff. Its error is against PySCF with all electrons, and includes those of its frozen cores, its overlapping spheres, its cutoff and its box, and that of PySCF's basis. The box's reached 3.5% in tests with Cs, at 3 eV. VASP's error is given as a percentage only where the all-electron repulsion is over 3 eV. A null is a run that didn't converge or finish, as VASP's may not where its spheres overlap far.", "values": [{"distance_Å": 1.0, "all_electrons_eV": 156.9, "VASP_eV": {"Se and Kr at 400 eV": 157.8, "Se_sv_GW and Kr_GW at 900 eV": 137.4}, "error_in_%": {"Se and Kr at 400 eV": 0.5, "Se_sv_GW and Kr_GW at 900 eV": -12.5}}, {"distance_Å": 1.1, "all_electrons_eV": 105.3, "VASP_eV": {"Se and Kr at 400 eV": 107.8, "Se_sv_GW and Kr_GW at 900 eV": 94.26}, "error_in_%": {"Se and Kr at 400 eV": 2.4, "Se_sv_GW and Kr_GW at 900 eV": -10.5}}, {"distance_Å": 1.2, "all_electrons_eV": 70.7, "VASP_eV": {"Se and Kr at 400 eV": 72.55, "Se_sv_GW and Kr_GW at 900 eV": 66.61}, "error_in_%": {"Se and Kr at 400 eV": 2.6, "Se_sv_GW and Kr_GW at 900 eV": -5.8}}, {"distance_Å": 1.3, "all_electrons_eV": 47.25, "VASP_eV": {"Se and Kr at 400 eV": 48.37, "Se_sv_GW and Kr_GW at 900 eV": 47.12}, "error_in_%": {"Se and Kr at 400 eV": 2.4, "Se_sv_GW and Kr_GW at 900 eV": -0.3}}, {"distance_Å": 1.4, "all_electrons_eV": 31.41, "VASP_eV": {"Se and Kr at 400 eV": 32.09, "Se_sv_GW and Kr_GW at 900 eV": 32.68}, "error_in_%": {"Se and Kr at 400 eV": 2.2, "Se_sv_GW and Kr_GW at 900 eV": 4.0}}, {"distance_Å": 1.5, "all_electrons_eV": 20.78, "VASP_eV": {"Se and Kr at 400 eV": 21.23, "Se_sv_GW and Kr_GW at 900 eV": 22.01}, "error_in_%": {"Se and Kr at 400 eV": 2.2, "Se_sv_GW and Kr_GW at 900 eV": 5.9}}, {"distance_Å": 1.6, "all_electrons_eV": 13.68, "VASP_eV": {"Se and Kr at 400 eV": 14.0, "Se_sv_GW and Kr_GW at 900 eV": 14.41}, "error_in_%": {"Se and Kr at 400 eV": 2.3, "Se_sv_GW and Kr_GW at 900 eV": 5.4}}, {"distance_Å": 1.8, "all_electrons_eV": 5.893, "VASP_eV": {"Se and Kr at 400 eV": 6.033, "Se_sv_GW and Kr_GW at 900 eV": 5.962}, "error_in_%": {"Se and Kr at 400 eV": 2.4, "Se_sv_GW and Kr_GW at 900 eV": 1.2}}, {"distance_Å": 2.0, "all_electrons_eV": 2.598, "VASP_eV": {"Se and Kr at 400 eV": 2.648, "Se_sv_GW and Kr_GW at 900 eV": 2.578}}, {"distance_Å": 2.2, "all_electrons_eV": 1.277, "VASP_eV": {"Se and Kr at 400 eV": 1.302, "Se_sv_GW and Kr_GW at 900 eV": 1.257}}]}, "run_times": ["a free atom's levels in PySCF, in r²SCAN and then Hartree–Fock, to choose its frozen core, 2 runs (1 atoms): 3 to 7 s each on 16 vCPUs (AMD EPYC, Intel Xeon).", "all-electron runs of a free atom in PySCF: a search of its configurations in r²SCAN, and then LDA, PBE0, ωB97M-V, Hartree–Fock, MP2 and CCSD(T), 2 runs (1 atoms): 10 to 25 s each on 16 vCPUs (AMD EPYC).", "all-electron runs of the pair at each distance in PySCF: a search of its configurations in r²SCAN, and then LDA, PBE0, ωB97M-V, Hartree–Fock, MP2 and CCSD(T) (2 atoms): 1,817 s on 32 vCPUs (AMD EPYC).", "a search of the pair's configurations, in all-electron Hartree–Fock in PySCF (2 atoms): 843 s on 16 vCPUs (AMD EPYC).", "all-electron r²SCAN single points without spin in PySCF, of the pair and its atoms (2 atoms): 72 s on 16 vCPUs (AMD EPYC)."]}